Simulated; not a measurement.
{"formula": "AuZn3", "space_group": "P6_3/mmc", "property": "electric field gradients and quadrupole couplings", "method": {"name": "r²SCAN", "program": "dft", "known_error": "These runs use's own PAW data, which differ from the ground state's."}, "notes": ["The gradients are for atoms at rest. Vzz is the tensor's principal value of largest size. A coupling is the size of eQVzz/h, for the isotope's tabulated quadrupole moment Q (Stone, IAEA, INDC(NDS)-0833, 2021). A site's number counts its element's sites in the structure's order.", "Spin–orbit coupling is left out, which can move the gradients at and beside Au. In our tests it moved some heavy elements' by next to nothing, and Bi's in Bi₂Se₃ by over half."], "caution": "Some of these results are doubtful; see the notes after them.", "values": {"sites": {"Au": {"Vzz_1e21_V_per_m2": -7.73, "asymmetry": 0.0, "Vzz_axis": "along c (towards a neighbouring Zn)", "isotope": "197Au", "quadrupole_coupling_size_MHz": 102, "highest_NQR_line_MHz": 51.1}, "Zn1": {"Vzz_1e21_V_per_m2": 10.9, "asymmetry": 0.0, "isotope": "67Zn", "quadrupole_coupling_size_MHz": 32.3, "highest_NQR_line_MHz": 9.68}, "Zn2": {"Vzz_1e21_V_per_m2": -4.08, "asymmetry": 0.0, "isotope": "67Zn", "quadrupole_coupling_size_MHz": 12.0, "highest_NQR_line_MHz": 3.61}}}, "structure": {"cell": {"a": 4.36, "c": 7.827}, "sites": [["Au", "2c", "1/3", "2/3", 0.25], ["Zn", "2b", 0, 0, 0.25], ["Zn", "4f", "1/3", "2/3", 0.5823]], "relaxed_in": "r²SCAN", "starting_structure": "a calculated one from the Alexandria database"}, "ground_state": {"method": "r²SCAN", "program": "dft", "energy_above_hull_meV_per_atom": 20, "magnetic_order": "none"}, "notes_on_the_results": {"notes": ["At Au, a coarser mesh of k-points changes the gradient by 18%.", "By Löwdin's projections in the DFT code, Au's d orbitals hold 9.75 electrons, and dxy + dx²−y² − (dxz + dyz)/2 − dz² is 0.00, with z along the axis of Vzz. These counts move charge from anions to cations, so they compare only between sites with like neighbours, and to about 0.03 electron. A positive imbalance makes Vzz more positive, but uneven p orbitals, which aren't counted, often outweigh it.", "The gradient at Au is less sure than the known error says. Those of linear gold(I) were 11 to 38% too small, and those of square-planar gold(III) up to 1.9 mm/s off, most of all where the measured one is near zero.", "At Zn1 and Zn2, a coarser mesh of k-points may change the gradient by up to a quarter, or by 0.04 × 10²¹ V/m² where it is small.", "The remaining notes are on the crystal's structure and ground state.", "The crystal lies 20 meV per atom above another structure of this formula, a measured one (COD 1510324) in space group Pm-3n."]}, "run_times": {"this_property": ["r²SCAN single point with electric field gradients (8 atoms, 3,971 k-points): 75 s on 4 vCPUs (Intel Xeon).", "r²SCAN single point with electric field gradients on a coarser k-mesh as a check (8 atoms, 1,800 k-points): 19 s on 4 vCPUs (Intel Xeon).", "r²SCAN single point (8 atoms, 847 k-points): 32 s on 4 vCPUs (Intel Xeon).", "Together these used 8.4 vCPU-minutes."]}}